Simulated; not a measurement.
{"property": "formation energy and charge levels of a defect in a 2D semiconductor or insulator", "host": "monolayer InSe (GaSe type)", "formula": "InSe", "defect": "an adatom of H", "symbol": "H_ad", "series": ["Adatoms on monolayer InSe, with what is put in changing", "Monolayers with H as an adatom, with the host changing"], "method": "Plane-wave PAW DFT in our DFT code, on a free-standing monolayer that repeats only in its plane, with no symmetry and no vibrations. r²SCAN+rVV10 made 98 rough relaxations in a cell of 36 sites at one k-point, from different sites, remade bonds, random moves and net spins, and from the lowest neutral shapes among 120 relaxations in the learned potential PET-MAD and in another. r²SCAN+rVV10 relaxed the lowest few at each charge in the main cell of 144 sites at Γ, and HSE06, which has no dispersion here, relaxed the lowest few of those, and each charge's shape at the next. r²SCAN+rVV10 also tried HSE06's lowest. rev-vdW-DF2 relaxed only r²SCAN+rVV10's lowest, or failing that HSE06's. Each of these three functionals has its own lattice, which is held. Forces were brought under 0.025 eV/Å. The charges from −2 to +2 were tried. The screened hybrid is a single point on HSE06's structure. It is r²SCAN with a share of exact exchange that follows the sheet's calculated screening, from 14% at short range to 100% at long range. Spin–orbit coupling is only in the values that name it, which are single points with any moment along the normal. Each listed charge's lowest state in the main cell was tested by our DFT code's search for lower electronic states. A charged cell is corrected to a lone defect by our own form of the dielectric-slab correction (after Komsa and others, Phys. Rev. X 4, 031044), with r²SCAN+rVV10's static polarisabilities and the far atoms' potentials.", "lab_check_and_known_error": "This kind missed its lab check for levels, sites and ionisation energies, and passed it for the type of doping. The levels were measured by tunnelling in Mo and W dichalcogenides on substrates, while these sheets are free, and are themselves uncertain by 0.1 to 0.35 eV. With spin–orbit shifts added, HSE06's one-electron levels missed 21 measured depths by 0.30 eV on average (14% of the gap, against a mark of 10%), mostly by being shallower, and ordered 87% of clearly different pairs rightly. Its charge transition levels missed 12 by 0.29 eV (15%), the screened hybrid's by 0.27 (14%), and both ordered only 55% rightly. HSE06 had the measured type of doping in 24 of 26 cases, and the site, shape or spin in 10 of 14, some of them measured on thicker crystals, and two hosts' ionisation energies missed by 3% on average. Before doubtful measurements were set aside those were 25 of 29, 10 of 15 and, for three hosts, 6%. No formation energy was checked against a measurement. In r²SCAN+rVV10, and mostly in Mo and W dichalcogenides, a cell about twice as large moved formation energies and levels by 0.02 eV on average (under 1% of the mean energy or gap), though a shallow carrier's can move by 0.2. In that functional VASP repeated 49 formation energies to 0.02 eV on average (0.7% of their mean size), and 99 levels to under 0.01 eV (0.3% of the gap). In 59 cases from across this kind, a search with three times the starts found an HSE06 state that was over 0.1 eV lower (4% of a typical gap) at 10 of 195 charges, by up to 0.85 eV, though at none in a Mo or W dichalcogenide.", "definitions": "A defect counts as named while its guests stay near their sites and no other atom leaves its own by most of a bond. Other defects of the same atoms, such as swaps, weren't searched in full. Charge transition levels are thermodynamic, between the lowest shapes and spins found at each charge, and include the weakly screened energy of charging a sheet in vacuum. Of the band gaps, only the screened hybrid's and G₀W₀'s have that energy too, so a level just beyond another method's edge (a negative depth) can be inside a free sheet's gap. The screened hybrid's depths can be a few tenths of an eV too large, as its gap is mostly wider than G₀W₀'s and lacks spin–orbit coupling. A substrate or a dielectric would narrow the gap, and make donors and acceptors shallower. A carrier spreads over the cell if its mean weight on the outer half of the atoms is over 60% of that on all. A charge that is only such a carrier isn't counted, and a method that doesn't hold a charge has no value for its levels. A defect that is positive at mid-gap acts as a donor, and one that is negative as an acceptor, while a neutral one may still be a deep trap. There two charges are given where a level lies within 0.1 eV, and a neutral defect's spread carrier counts as given up. The screening length is 2π times the in-plane polarisability. One-electron levels are Kohn–Sham eigenvalues above that method's valence band, aligned by the far atoms with no charge correction. They're among the ten bands on either side of the last filled one, less those that spread over the cell. Without spin or spin–orbit coupling each holds two electrons. HSE06's solid reservoirs have r²SCAN+rVV10's cells, which are scaled to its own minimum unless they hold layers, chains or molecules. In a limit that is rich in one of the host's elements, the monolayer sets the other's, and no further compound is considered. A method in which the monolayer is unstable against its elements has no such limits. Heights count from the bent sheet, and nearest atoms are in Å from the defect's middle, with z along the normal. Moments are Hirshfeld's. A small v is a vacancy.", "notes": ["In HSE06 and r²SCAN+rVV10 neutral H_ad is metastable, since the same atoms are lower as another defect, which is described at the end. No barrier between them was calculated, and no other neutral value is of that form.", "At the charge +2, r²SCAN+rVV10 didn't hold a further hole at the defect.", "At the charge -2, r²SCAN+rVV10 didn't hold a further electron at the defect."], "host_values": {"lattice_constants_Å": {"HSE06": [4.039], "r²SCAN+rVV10": [4.007], "rev-vdW-DF2": [4.049]}, "bonds_in_HSE06_Å": {"In–Se": [2.65], "In–In": [2.8]}, "band_gap_eV": {"HSE06": 2.27, "screened hybrid": 3.18, "r²SCAN+rVV10": 2.07, "rev-vdW-DF2": 1.46, "r²SCAN+rVV10 with spin–orbit coupling": 2.05, "G₀W₀ from r²SCAN, on HSE06's structure": 3.02}, "valence_band_from_the_vacuum_eV": {"HSE06": -6.43, "screened hybrid": -6.95, "r²SCAN+rVV10": -6.27, "rev-vdW-DF2": -6.16, "r²SCAN+rVV10 with spin–orbit coupling": -6.24}, "static_screening_length_in_r²SCAN+rVV10_Å": 40.1, "carriers_trapped_by_the_perfect_sheet": {"about": "In the same cells and methods, the sheet with no defect was searched for a pair of holes or of electrons that traps itself, from joined atoms and broken bonds, and in HSE06 for a single carrier, from a few distortions. A positive depth means that they are lower trapped than in the band, and a negative one that the state is metastable. No barrier to trapping was calculated, and none of this was checked against a measurement.", "states": [{"carriers": "a hole", "structure_in_HSE06": "No bond is made or broken. The largest moment is 0.09 μB, on Se.", "transition": "(+1/0)", "above_the_valence_band_eV": {"HSE06": -0.24, "screened hybrid": 0.2}}, {"carriers": "two holes", "structure_in_HSE06": "One In lies 1.09 Å outwards from a site of In, with 3 Se at 2.52 Å. One In lies 1.09 Å outwards from a site of In, with 3 Se at 2.52 Å. Those two sites are 2.80 Å apart, one above the other.", "transition": "(+2/0)", "above_the_valence_band_eV": {"HSE06": -0.41, "screened hybrid": -0.05, "r²SCAN+rVV10": -0.74}}]}, "formation_energy_eV_per_formula_unit": {"HSE06": -1.29, "r²SCAN+rVV10": -1.2, "rev-vdW-DF2": -0.89}}, "formation_energy_when_neutral_eV": {"caution": "Some of these results are doubtful; see the notes after them.", "from H₂ gas": {"HSE06": 1.71, "r²SCAN+rVV10": 1.7, "rev-vdW-DF2": 1.54}, "notes_on_the_results": {"caution": ["At the charge 0 the same atoms were 0.1 eV lower as another defect, in HSE06, which isn't counted."]}}, "energy_released_as_the_free_neutral_atom_joins_the_sheet_eV": {"HSE06": 0.56, "r²SCAN+rVV10": 0.63, "rev-vdW-DF2": 0.89}, "charge_with_the_Fermi_level_at_mid_gap": {"HSE06": "+1", "screened hybrid": "+1", "r²SCAN+rVV10": "+1", "rev-vdW-DF2": "+1"}, "charges_stable_within_the_gap": {"HSE06": [1, 0, -1], "screened hybrid": [1, 0, -1]}, "charge_transition_levels": [{"transition": "(+1/0)", "caution": "Some of these results are doubtful; see the notes after them.", "from_the_vacuum_eV": {"HSE06": -4.66, "screened hybrid": -4.74, "r²SCAN+rVV10": -4.75, "rev-vdW-DF2": -4.89, "r²SCAN+rVV10 with spin–orbit coupling": -4.74}, "above_the_valence_band_eV": {"HSE06": 1.77, "screened hybrid": 2.21, "r²SCAN+rVV10": 1.52, "rev-vdW-DF2": 1.27, "r²SCAN+rVV10 with spin–orbit coupling": 1.5}, "below_the_conduction_band_eV": {"HSE06": 0.49, "screened hybrid": 0.97, "r²SCAN+rVV10": 0.55, "rev-vdW-DF2": 0.2, "r²SCAN+rVV10 with spin–orbit coupling": 0.55}, "notes_on_the_results": {"caution": ["At the charge 0 the same atoms were 0.1 eV lower as another defect, in HSE06, which isn't counted."]}}, {"transition": "(0/-1)", "caution": "Some of these results are doubtful; see the notes after them.", "from_the_vacuum_eV": {"HSE06": -4.59, "screened hybrid": -4.64, "r²SCAN+rVV10": -4.57, "rev-vdW-DF2": -4.69, "r²SCAN+rVV10 with spin–orbit coupling": -4.57}, "above_the_valence_band_eV": {"HSE06": 1.84, "screened hybrid": 2.31, "r²SCAN+rVV10": 1.7, "rev-vdW-DF2": 1.47, "r²SCAN+rVV10 with spin–orbit coupling": 1.67}, "below_the_conduction_band_eV": {"HSE06": 0.42, "screened hybrid": 0.87, "r²SCAN+rVV10": 0.38, "rev-vdW-DF2": 0.0, "r²SCAN+rVV10 with spin–orbit coupling": 0.37}, "notes_on_the_results": {"caution": ["At the charge 0 the same atoms were 0.1 eV lower as another defect, in HSE06, which isn't counted. At the charge -1 the same atoms were 0.7 eV lower as another defect, in r²SCAN+rVV10's rough search, which isn't counted."]}}], "agreement_of_the_methods": "HSE06, r²SCAN+rVV10 and rev-vdW-DF2 agree on the sign of the formation energy from the elements, and span 0.17 eV, or 10% of the largest. HSE06, screened hybrid, r²SCAN+rVV10 and rev-vdW-DF2 agree on its charge at mid-gap. From the vacuum, the 4 functionals' (+1/0) levels span 0.23 eV, or 10% of HSE06's gap. From the vacuum, the 4 functionals' (0/-1) levels span 0.12 eV, or 5% of HSE06's gap.", "states": [{"charge": 1, "method": "HSE06", "net_spin_μB": 0, "structure": "One H lies 1.07 Å beyond the sheet's outer plane of atoms, in line with a site of Se along the normal, with 1 Se at 1.47 Å.", "Bader_charges_e": ["H -0.01"], "one_electron_levels_in_the_gap_eV": {"HSE06": [], "r²SCAN+rVV10 with spin–orbit coupling": []}, "charge_correction_eV": 0.7, "nearest_atoms": ["H 0.00 0.00 3.66", "Se 0.00 0.00 2.19", "In 0.00 -2.63 1.30", "In 2.28 1.32 1.30", "In -2.28 1.32 1.30"]}, {"charge": 0, "method": "HSE06", "net_spin_μB": 1, "structure": "One H lies 1.23 Å beyond the sheet's outer plane of atoms, leaning from its nearest atom, with 1 Se at 1.50 Å. Of the host's atoms, these have drawn apart: In–Se from 2.65 to 3.21 Å.", "largest_moments_μB": ["In 0.35", "In 0.12", "Se 0.08", "H 0.06", "Se 0.06", "Se 0.06"], "Bader_charges_e": ["H -0.06"], "one_electron_levels_in_the_gap_eV": {"HSE06": ["1.27: up, filled, 58% on In, 36% on Se, 6% on H", "2.17: down, empty, 49% on In, 48% on Se"], "r²SCAN+rVV10 with spin–orbit coupling": ["1.17: filled", "1.88: empty"]}, "nearest_atoms": ["H 0.00 0.00 3.95", "Se -1.04 0.60 3.04", "Se 2.78 0.76 2.69", "Se 0.73 -2.79 2.69", "In 0.73 1.92 1.49", "In -1.30 -1.59 1.49", "In 2.74 -1.58 1.45"], "next_states_found": [{"higher_by_eV": {"HSE06": 0.11}, "net_spin_μB": 1, "structure": "One H lies 1.07 Å beyond the sheet's outer plane of atoms, in line with a site of Se along the normal, with 1 Se at 1.47 Å."}, {"higher_by_eV": {"HSE06": 0.16}, "net_spin_μB": 1, "structure": "One H lies 1.09 Å beyond the sheet's outer plane of atoms, leaning from its nearest atom, with 1 Se at 1.47 Å. Of the host's atoms, these have drawn apart: In–Se from 2.65 to 3.47 Å."}]}, {"charge": -1, "method": "HSE06", "net_spin_μB": 0, "structure": "One In lies 1.94 Å outwards from a site of In, with 1 H at 1.73 Å and 3 Se at 2.64 Å. From it, that site's other neighbours are 1 In at 4.20 Å. One H lies 2.42 Å beyond the sheet's outer plane of atoms, in line with a site of In along the normal, with 1 In at 1.73 Å.", "Bader_charges_e": ["In +1.16", "H -0.34"], "one_electron_levels_in_the_gap_eV": {"HSE06": ["0.04: filled, 63% on Se, 35% on In", "0.08 (×2): filled, 66% on Se, 34% on In", "0.69: filled, 53% on Se, 47% on In"], "r²SCAN+rVV10 with spin–orbit coupling": ["0.07 (×4): filled", "0.09 (×2): filled", "0.70 (×2): filled"]}, "charge_correction_eV": 0.7, "nearest_atoms": ["In 0.00 0.00 3.41", "H 0.00 0.00 5.14", "In 0.00 0.00 -0.79", "Se 0.00 2.58 2.85", "Se -2.23 -1.29 2.84", "Se 2.23 -1.29 2.84", "In 2.01 3.46 1.38", "In -2.01 3.46 1.38", "In 1.99 -3.47 1.37", "In 4.00 0.01 1.37", "In -4.00 0.01 1.38", "In -1.99 -3.47 1.38"], "next_states_found": [{"higher_by_eV": {"HSE06": 0.22}, "net_spin_μB": 0, "structure": "One H lies 1.84 Å beyond the sheet's outer plane of atoms, leaning from its nearest atom, with 1 Se at 1.50 Å. Of the host's atoms, these have drawn together: In–In from 4.04 to 3.08 Å. Of the host's atoms, these have drawn apart: In–Se from 2.65 to 3.28 Å. The sheet bends by 0.1 Å across the cell."}, {"higher_by_eV": {"HSE06": 0.25}, "net_spin_μB": 0, "structure": "One H lies 1.48 Å beyond the sheet's outer plane of atoms, leaning from its nearest atom, with 1 Se at 1.50 Å. Of the host's atoms, these have drawn apart: In–Se from 2.65 to 3.24 Å."}]}], "lowest_neutral_shapes_of_the_search": [{"method": "r²SCAN+rVV10, roughly, in the small cell", "above_the_lowest_eV": 0.0, "net_spin_μB": 1, "structure": "One H lies 1.24 Å beyond the sheet's outer plane of atoms, leaning from its nearest atom, with 1 Se at 1.51 Å. Of the host's atoms, these have drawn apart: In–Se from 2.64 to 3.09 Å."}, {"method": "r²SCAN+rVV10, roughly, in the small cell", "above_the_lowest_eV": 0.15, "net_spin_μB": 1, "structure": "One H lies 1.08 Å beyond the sheet's outer plane of atoms, in line with a site of Se along the normal, with 1 Se at 1.48 Å. Of the host's atoms, these have drawn apart: In–Se from 2.64 to 3.13 Å."}, {"method": "r²SCAN+rVV10, roughly, in the small cell", "above_the_lowest_eV": 0.31, "net_spin_μB": 1, "structure": "One H lies 0.58 Å beyond the sheet's outer plane of atoms, leaning from its nearest atom, with 1 Se at 1.48 Å. Of the host's atoms, these have drawn apart: In–Se from 2.64 to 3.64 Å."}, {"method": "r²SCAN+rVV10, roughly, in the small cell", "above_the_lowest_eV": 0.36, "net_spin_μB": 1, "structure": "One In lies 2.03 Å outwards from a site of In, with 1 H at 1.72 Å and 3 Se at 2.62 Å. From it, that site's other neighbours are 1 In at 4.71 Å. One H lies 2.49 Å beyond the sheet's outer plane of atoms, in line with a site of In along the normal, with 1 In at 1.72 Å."}], "the_same_neutral_atoms_as_another_defect": {"lower_by_eV": {"HSE06": 0.06, "r²SCAN+rVV10": 0.2}, "method": "HSE06", "net_spin_μB": 1, "structure": "One H lies 0.12 Å from the sheet's middle plane, leaning from its nearest atom, with 1 In at 1.95 Å."}, "run_times": ["r²SCAN+rVV10 single point in our DFT code (36 atoms): 12 s on 4 vCPUs (AMD EPYC).", "r²SCAN+rVV10 rough relaxations of the search, up to eight in turn, in our DFT code, 18 runs (37 atoms): 100 to 2,969 s each on 4 vCPUs (AMD EPYC, Intel Xeon).", "relaxations with a learned potential, and not DFT (37 atoms): 7 s on one shared H100.", "relaxations with the learned potential PET-MAD, and not DFT (37 atoms): 86 s on 16 vCPUs (Intel Xeon).", "r²SCAN+rVV10 single point in our DFT code, 4 runs (144 to 145 atoms): 93 to 157 s each on 16 vCPUs (AMD EPYC).", "r²SCAN+rVV10 relaxation in our DFT code, in which at least one calculation stopped for want of memory, 10 runs (145 atoms): 180 to 437 s each on 16 vCPUs (AMD EPYC, Intel Xeon).", "r²SCAN+rVV10 relaxation in our DFT code, 2 runs (145 atoms): 206 to 397 s each on 60 vCPUs (AMD EPYC).", "r²SCAN+rVV10 relaxation in our DFT code, 4 runs (145 atoms): 177 to 673 s each on 16 vCPUs (AMD EPYC).", "r²SCAN+rVV10 relaxation in our DFT code, 4 runs (145 atoms): 18 to 24 s each on one H200.", "r²SCAN+rVV10 relaxation in our DFT code, 4 runs (145 atoms): 24 to 40 s each on one H100.", "HSE06 single point in our DFT code (144 atoms): 19 s on one H100.", "HSE06 relaxation in our DFT code, 6 runs (145 atoms): 20 to 38 s each on one H200.", "HSE06 relaxation in our DFT code, 5 runs (145 atoms): 20 to 35 s each on one H100.", "r²SCAN+rVV10 search for a lower electronic state in our DFT code, 2 runs (145 atoms): 420 to 836 s each on 16 vCPUs (AMD EPYC).", "HSE06 search for a lower electronic state in our DFT code (145 atoms): 65 s on one H200.", "HSE06 search for a lower electronic state in our DFT code, 3 runs (145 atoms): 70 to 88 s each on one H100.", "r²SCAN+rVV10 search for a lower electronic state in our DFT code, in which at least one calculation stopped for want of memory, 2 runs (145 atoms): 325 to 358 s each on 16 vCPUs (AMD EPYC).", "r²SCAN+rVV10 search for a lower electronic state in our DFT code, 2 runs (145 atoms): 17 to 19 s each on one H100.", "screened hybrid single point in our DFT code (144 atoms): 60 s on one H200.", "screened hybrid single point with a search for a lower electronic state in our DFT code, 2 runs (145 atoms): 94 to 249 s each on one H100.", "rev-vdW-DF2 single point in our DFT code (144 atoms): 96 s on 16 vCPUs (AMD EPYC).", "rev-vdW-DF2 relaxation with a search for a lower electronic state in our DFT code, 3 runs (145 atoms): 179 to 617 s each on 16 vCPUs (AMD EPYC).", "r²SCAN+rVV10 spin–orbit single point in our DFT code (144 atoms): 19 s on one H200.", "r²SCAN+rVV10 spin–orbit single point with a search for a lower electronic state in our DFT code, 3 runs (145 atoms): 24 to 68 s each on one H100.", "r²SCAN+rVV10 single point in our DFT code, in which at least one calculation stopped for want of memory (145 atoms): 247 s on 16 vCPUs (AMD EPYC).", "r²SCAN+rVV10 single point in our DFT code (145 atoms): 17 s on one H200.", "screened hybrid single point with a search for a lower electronic state in our DFT code (145 atoms): 101 s on one H200."]}